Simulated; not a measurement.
{"formula": "LaAuSb", "space_group": "P6_3/mmc", "property": "Seebeck coefficient against doping and temperature", "of": {"carriers": "electrons"}, "method": {"name": "Boltzmann equation at a constant relaxation time, on HSE06's bands with spin–orbit coupling, as our own script fitted them to its levels and r²SCAN's", "program": "The DFT code and BoltzTraP2 26.3.1", "known_error": "In our tests on five undoped semimetals at 300 K, it had the wrong sign in two, and missed the measured coefficients by 8 to 79 μV/K, while it gave another, Fe₂VAl, a false gap of about 1 eV. In later tests with the DFT code on ScAs and WSi₂, whose bands overlap by over 1 eV, it had the right signs, and missed their small coefficients by up to 7 μV/K. Our only test on a doped crystal whose bands overlap by over 0.1 eV in r²SCAN was Cu₃SbSe₄, which is really a semiconductor, and there it missed measured coefficients by up to 370 μV/K."}, "notes": ["BoltzTraP2 interpolated the bands from 73 k-points that symmetry leaves distinct, and misses further points near the edges by about 11 meV.", "Each mass is that of one parabolic band with as many electrons and the same conductivity or Seebeck coefficient. Those are of the electrons alone, and count the undoped crystal's own among them.", "The values without an axis are for grains of all orientations side by side.", "While one sign of carrier conducts, the coefficient depends on how the relaxation time changes with energy, and not on its length. The second set of values has scattering in proportion to the density of states, which in doped crystals missed measurements by more, nearly always falling short, and sometimes had the wrong sign. Among undoped semimetals it had the measured sign in CoSi, NbP, NbAs, TaAs and ScAs, but on r²SCAN's bands not in Fe₂VAl.", "Doping only moves the Fermi level in the static crystal's bands, which is crude at 10²¹ per cm³. Phonon drag and polarons are left out, and whether the crystal can be so doped or so heated isn't calculated."], "caution": "Some of these results are doubtful; see the notes after them.", "values": {"net_doping_per_cm3": [1e+18, 1e+19, 1e+20, 1e+21], "seebeck_coefficient_microvolt_per_K": {"300 K": [39, 28, -84, -39], "600 K": [12, 3, -78, -70], "900 K": [2, -3, -53, -94]}, "seebeck_coefficient_with_scattering_by_density_of_states_microvolt_per_K": {"300 K": [2, -1, 50, -4], "600 K": [44, 43, 46, 11], "900 K": [57, 57, 60, 38]}, "seebeck_coefficient_by_axis_microvolt_per_K": {"a": {"300 K": [42, 35, -71, -46], "600 K": [18, 11, -67, -79], "900 K": [5, 0, -48, -99]}, "c": {"300 K": [24, -10, -110, -17], "600 K": [-13, -26, -109, -43], "900 K": [-10, -16, -68, -77]}}, "conductivity_over_relaxation_time_1e18_per_ohm_m_s": {"300 K": [7.8, 7.3, 11, 55], "600 K": [11, 11, 13, 49], "900 K": [16, 16, 16, 44]}, "conductivity_over_relaxation_time_by_axis_1e18_per_ohm_m_s": {"a": {"300 K": [9.9, 9.2, 11, 63], "600 K": [13, 13, 14, 56], "900 K": [18, 18, 18, 50]}, "c": {"300 K": [3.6, 3.5, 10, 39], "600 K": [7.1, 7.1, 9.7, 34], "900 K": [11, 11, 11, 30]}}, "undoped_seebeck_coefficient_microvolt_per_K": {"300 K": 40, "600 K": 13, "900 K": 2}, "undoped_seebeck_coefficient_with_scattering_by_density_of_states_microvolt_per_K": {"300 K": 2, "600 K": 44, "900 K": 57}, "undoped_seebeck_coefficient_by_axis_microvolt_per_K": {"a": {"300 K": 42, "600 K": 19, "900 K": 6}, "c": {"300 K": 27, "600 K": -11, "900 K": -9}}, "undoped_conductivity_over_relaxation_time_1e18_per_ohm_m_s": {"300 K": 7.9, "600 K": 11, "900 K": 16}, "undoped_conductivity_over_relaxation_time_by_axis_1e18_per_ohm_m_s": {"a": {"300 K": 10, "600 K": 13, "900 K": 18}, "c": {"300 K": 3.6, "600 K": 7.1, "900 K": 11}}, "undoped_carriers_of_each_sign_per_cm3": {"300 K": 2.1e+19, "600 K": 4.2e+19, "900 K": 7.6e+19}, "fermi_level_above_the_conduction_band_bottom_eV": {"300 K": [0.12, 0.14, 0.22, 0.4], "600 K": [0.11, 0.12, 0.18, 0.38], "900 K": [0.08, 0.09, 0.14, 0.35]}, "conductivity_mass_in_electron_masses": {"300 K": [0.17, 0.17, 0.26, 0.51], "600 K": [0.25, 0.26, 0.32, 0.58], "900 K": [0.38, 0.38, 0.42, 0.66]}, "seebeck_mass_in_electron_masses": {"300 K": [0.21, 0.24, 0.72, 1.3], "600 K": [0.5, 0.52, 0.77, 1.2], "900 K": [0.78, 0.79, 0.91, 1.2]}, "highest_power_factor_over_relaxation_time_1e10_W_per_m_K2_s": {"300 K": 12, "600 K": 30, "900 K": 39}, "doping_at_that_power_factor_per_cm3": {"300 K": 4e+20, "600 K": 5e+20, "900 K": 8e+20}, "seebeck_coefficient_at_that_power_factor_microvolt_per_K": {"300 K": -63, "600 K": -97, "900 K": -102}, "with_a_coefficient_of_at_least_100_microvolt_per_K": {"highest_power_factor_over_relaxation_time_1e10_W_per_m_K2_s": {"600 K": 30}, "doping_at_that_power_factor_per_cm3": {"600 K": 5e+20}, "seebeck_coefficient_at_that_power_factor_microvolt_per_K": {"600 K": -101}}, "overlap_of_these_bands_eV": 0.16}, "structure": {"cell": {"a": 4.662, "c": 16.991}, "sites": [["La", "2a", 0, 0, 0], ["La", "2b", 0, 0, 0.25], ["Au", "4f", "1/3", "2/3", 0.1611], ["Sb", "4f", "1/3", "2/3", 0.6115]], "relaxed_in": "r²SCAN+rVV10", "starting_structure": "a measured one from the Crystallography Open Database"}, "ground_state": {"method": "r²SCAN+rVV10", "program": "dft", "energy_above_hull_meV_per_atom": 4, "magnetic_order": "none"}, "notes_on_the_results": {"notes": ["The bands are r²SCAN's, corrected by a fit to HSE06's own levels at 46 k-points. Near the edges the fit misses a point that is left out of it by about 16 meV, on average.", "The bands have an overlap of 0.16 eV, against an overlap of 0.15 eV in r²SCAN with spin–orbit coupling. A narrow gap or an overlap can change much with the method, and these results with it. HSE06 was made self-consistent on a thin k-mesh, which can widen a narrow gap by about 0.05 eV. HSE06 places f bands only roughly, so these results would be unreliable if the narrow f bands of La lay near a band edge, which this calculation doesn't tell.", "Within 0.3 eV of their bottom, the conduction bands have minima at a point near k = (0.01, 0, 0.21) (2 valleys), at a point near k = (0.09, 0, 0.33) (12 valleys, 0.20 eV higher), at M (3 valleys, 0.25 eV higher) and at a point near k = (0.11, 0, 0.5) (6 valleys, 0.26 eV higher). Here k is in the reciprocal axes of the conventional cell. Near the valence band's top the fit misses one of HSE06's own levels by 26 meV. Near the conduction band's bottom the fit misses one of HSE06's own levels by 26 meV, so a valley there may be only the fit's, and the electrons' masses and coefficients may be well off. Valleys with a barrier of under 15 meV between them count as one.", "If the real crystal has a gap, even HSE06 may leave it too narrow or closed, since the structure was relaxed without one, which can move the bonds that set it.", "The undoped crystal's own electrons and holes change the coefficient by 10 μV/K or more up to 10¹⁹ per cm³ at 300 K, up to 10²⁰ at 600 K and up to 10²⁰ at 900 K, and the second set's often at heavier doping and lower temperature too. Those values, of which some even have their sign reversed, hang on the overlap, and on giving electrons and holes the same relaxation time.", "The undoped values hang on the overlap, and the coefficient above all on the assumption that electrons and holes have the same relaxation time.", "The highest power factor is sought among the dopings of 10¹⁷ to 10²¹ per cm³ that give the coefficient the carriers' own sign, and leave the Fermi level within 0.5 eV of the overlap. At 300 and 600 K its coefficient is under 100 μV/K in size, so the carriers' own conduction of heat would leave a poor thermoelectric."]}, "run_times": {"this_property": ["r²SCAN single point, 3 runs (12 atoms): from 11 s (50 k-points) to 30 s (363 k-points) on 4 vCPUs (AMD EPYC), summing to 58 s.", "r²SCAN single point with band energies, 2 runs (12 atoms, 243 k-points): 15 s (bands at 78 k-points) and 28 s (bands at 218 k-points) on 16 vCPUs (AMD EPYC).", "r²SCAN single point with band energies, 2 runs (12 atoms, 243 k-points): 22 s (bands at 23 k-points) and 22 s (bands at 18 k-points) on 4 vCPUs (AMD EPYC).", "r²SCAN+SOC single point with band energies, 6 runs (12 atoms, 243 k-points): from 25 s (bands at 4 k-points) to 62 s (bands at 54 k-points) on 16 vCPUs (AMD EPYC), summing to 4.1 min.", "Gaussian-process model of a hybrid's correction to the bands, 4 runs: 1 to 2 s each on 4 vCPUs (AMD EPYC), summing to 5 s.", "HSE06+SOC single point with band energies, 6 runs (12 atoms, 16 k-points, light settings): from 1.7 min (bands at 6 k-points) to 2.4 min (bands at 9 k-points) on 32 vCPUs (AMD EPYC), summing to 13 min.", "BoltzTraP2, band interpolation and Boltzmann transport (12 atoms, 14 bands, 73 irreducible k-points): 14 s on 4 vCPUs (AMD EPYC).", "BoltzTraP2, band interpolation and search for valleys (12 atoms, 14 bands, 73 irreducible k-points): 6 s on 4 vCPUs (AMD EPYC).", "Together these used 8.2 vCPU-hours."]}}